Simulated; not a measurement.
{"material": "Pt₂Ge on ZnO(10-10)", "family": "contacts to zinc oxide and gallium oxide", "design": {"semiconductor": "ZnO", "face": "(10-10)", "contact": "Pt2Ge"}, "name": "Pt₂Ge on ZnO(10-10)", "semiconductor": "ZnO", "semiconductor_face": "(10-10)", "contact": "Pt2Ge", "contact_structure": "Fe₂P type", "contact_space_group": "P-62m", "spin": "none, so any magnetic order is left out", "terminating_element": null, "segregated_element": null, "method": "Periodic cells of alternating semiconductor and contact, each with two interfaces and its own orientation of the contact, which takes the strain. The learned potential PET-MAD chose each cell's endings and arrangement. Our DFT code then relaxed all but the semiconductor's middle in r²SCAN (PAW, 480 eV). A barrier joins r²SCAN's Fermi level to the bulk's HSE06 band edges through the electrostatic potential in that middle, with spin–orbit coupling in the valence edge. It and the interface energy are means of the cell's two interfaces. The interface energy is against the bulk semiconductor and the strained contact, whose strain energy is the learned potential's, at the chemical potentials given, which are in the middle of any range that is left free, and against the pure element for any added atoms. That with no reservoir has each cell at the potentials that favour it least, of those that the two crystals allow. A relaxation has settled once its forces are under 0.12 eV/Å and the next step promises under 0.03 eV, or once they are under 0.35 eV/Å and two steps have gained under 0.03 eV.", "check_against_measurements": {"summary": "This method failed its comparison with measurements on such contacts. Against published electron barriers of 28 contacts on ZnO and β-Ga₂O₃, it was 0.57 eV off (root mean square), and 0.28 eV too low on average. The difference between two contacts was 0.75 eV off, which is worse than the 0.25 eV of predicting none, as it makes barriers vary with the metal far more than measured ones do. Compounds and interface energies are unchecked. That comparison came before the search was made to favour stoichiometric faces, and a rerun of most of its cases was still worse than predicting none. The calculated gaps of ZnO and β-Ga₂O₃ are only 2.50 and 4.19 eV, against a measured 3.35 (as quoted in Allen's thesis, University of Canterbury, 2008) and 4.88 (as quoted by Mock et al., Physical Review B 96, 245205, 2017), so hole barriers are probably too low. So these values are this method's, and aren't known to be a real contact's.", "properties": {}}, "notes": ["with one cell, the barrier is that of the arrangement found, and another search could give a different one", "every interface is clean and at 0 K; the search lets the outer 3 to 4 Å of each crystal mix, which for a reactive metal can take up most or all of the contact, as that may be only 11 Å thick", "the search is short and can miss the lowest arrangement, and the barriers have no image lowering or band bending", "the k-mesh is shifted to leave out the zone's centre, so states at a band's very edge aren't sampled; a negative barrier means that the Fermi level lies in the band, and its size is rough", "VASP supplied the band edges' small steps from the k-mesh to the true extrema, and the spin–orbit shift", "in choosing the cells, any more or less O than a stoichiometric face has was priced at whichever end of the semiconductor's range of chemical potentials favours it least"], "caution": "Some of these results are doubtful; see the notes after them.", "electron_barrier_eV": 0.16, "hole_barrier_eV": 2.34, "hse06_band_gap_eV": 2.5, "interface_energy_J_per_m2": 1.01, "interface_energy_with_no_reservoir_J_per_m2": 1.2, "values_are": "means over the cells", "cells_without_a_result": 0, "barrier_standard_error_eV": 0.27, "barrier_standard_error_is": "from the 0.27 eV by which such a contact's cells usually scatter", "chemical_potentials_against_the_elements_eV": {"Zn": -1.64, "O": -1.64, "Pt": -0.27, "Ge": -0.54}, "cells": [{"contact_face": "(10-10)", "contact_strains_percent": [-2.4, -3.5], "area_angstrom2": 67.7, "formula": "Ge24O64Pt42Zn64", "electron_barrier_eV": 0.16, "hole_barrier_eV": 2.34, "interface_energy_J_per_m2": 1.01, "rough_electron_barriers_at_the_semiconductors_upper_and_lower_faces_from_the_field_in_its_middle_eV": [0.34, -0.03], "k_mesh": [4, 4, 1], "largest_force_eV_per_angstrom": 0.08, "relaxation_settled": true, "thickest_mixed_layer_angstrom": 0.0, "contact_atoms": 66, "contact_atoms_over_3.6_angstrom_from_the_semiconductors": 45, "structure_from_the_learned_potential": {"lattice_angstrom": [[6.478, 0.0, 0.0], [0.0, 10.451, 0.0], [2.766, -1.929, 38.621]], "species": ["Pt", "Pt", "Pt", "Ge", "Pt", "Pt", "Ge", "Ge", "Pt", "Pt", "Pt", "Ge", "Ge", "Pt", "Pt", "Pt", "Pt", "Ge", "Ge", "Ge", "Zn", "Zn", "Zn", "Zn", "O", "O", "O", "O", "O", "O", "Zn", "O", "O", "Zn", "Zn", "Zn", "Zn", "O", "Zn", "O", "Zn", "Zn", "O", "O", "O", "O", "O", "O", "Zn", "Zn", "Zn", "Zn", "Zn", "O", "Zn", "O", "Zn", "O", "Zn", "O", "Zn", "O", "Zn", "O", "Zn", "O", "Zn", "O", "Zn", "O", "Zn", "O", "Zn", "O", "Zn", "O", "Zn", "O", "Zn", "O", "Zn", "O", "Zn", "O", "Zn", "O", "Zn", "O", "Zn", "O", "Zn", "O", "Zn", "O", "Zn", "O", "Zn", "O", "Zn", "O", "Zn", "O", "Zn", "O", "Zn", "O", "Zn", "O", "Zn", "O", "Zn", "O", "Zn", "O", "Zn", "O", "Zn", "Zn", "Zn", "Zn", "O", "O", "O", "O", "O", "Zn", "O", "O", "Zn", "Zn", "O", "Zn", "Zn", "Zn", "O", "Zn", "O", "O", "Zn", "O", "O", "O", "Zn", "O", "O", "Zn", "Zn", "Zn", "Ge", "Ge", "Pt", "Pt", "Pt", "Pt", "Pt", "Pt", "Ge", "Pt", "Pt", "Ge", "Pt", "Pt", "Pt", "Ge", "Ge", "Ge", "Pt", "Pt", "Pt", "Pt", "Pt", "Pt", "Pt", "Ge", "Ge", "Ge", "Pt", "Pt", "Pt", "Ge", "Ge", "Ge", "Pt", "Pt", "Pt", "Pt", "Pt", "Pt", "Ge", "Ge", "Ge", "Pt", "Pt", "Pt"], "cartesian_positions_angstrom": [[3.309, 0.457, -15.465], [3.101, 3.698, -15.544], [3.076, 6.7, -14.997], [5.576, 3.658, -15.336], [0.517, 5.69, -15.226], [0.97, 8.693, -15.225], [5.801, 0.224, -15.169], [5.304, 7.441, -15.562], [0.933, 2.058, -14.909], [3.254, 8.839, -13.374], [4.493, 4.881, -13.355], [2.383, 0.917, -13.184], [2.063, 4.749, -13.442], [0.529, 9.83, -12.74], [4.708, 0.706, -12.767], [0.192, 5.992, -12.347], [1.131, 2.812, -12.309], [5.193, 8.055, -12.162], [5.138, 2.942, -12.123], [1.656, 7.824, -11.942], [4.915, 5.341, -10.468], [1.508, 10.464, -10.382], [1.54, 5.253, -10.265], [4.854, 0.058, -10.361], [4.859, 3.272, -10.286], [1.556, 3.266, -10.219], [4.929, 8.426, -10.291], [1.695, 8.39, -10.143], [3.264, 5.802, -9.451], [3.16, 0.592, -9.442], [3.193, 2.581, -9.397], [6.432, 0.617, -9.312], [6.423, 5.827, -9.218], [3.349, 7.76, -9.269], [6.461, 2.588, -9.263], [0.019, 7.777, -9.214], [3.252, 5.194, -7.52], [3.235, 3.213, -7.534], [3.218, 10.448, -7.524], [3.268, 8.46, -7.472], [6.462, 10.451, -7.432], [6.464, 5.186, -7.375], [6.463, 3.214, -7.428], [0.012, 8.472, -7.419], [1.651, 5.841, -6.556], [4.819, 0.615, -6.558], [4.824, 5.847, -6.53], [1.625, 0.62, -6.554], [1.635, 2.601, -6.531], [4.822, 2.593, -6.525], [1.65, 7.822, -6.516], [4.866, 7.825, -6.492], [4.854, 0.012, -4.663], [4.859, 8.484, -4.661], [4.852, 5.224, -4.648], [4.855, 3.245, -4.68], [1.622, 0.008, -4.663], [1.623, 8.477, -4.675], [1.625, 5.231, -4.661], [1.622, 3.25, -4.683], [3.239, 7.846, -3.74], [3.239, 5.866, -3.74], [3.239, 2.62, -3.74], [3.239, 0.64, -3.74], [6.478, 7.846, -3.74], [6.478, 5.866, -3.74], [6.478, 2.62, -3.74], [6.478, 0.64, -3.74], [6.478, 0.008, -1.87], [6.478, 8.479, -1.87], [6.478, 5.233, -1.87], [6.478, 3.253, -1.87], [3.239, 0.008, -1.87], [3.239, 8.479, -1.87], [3.239, 5.233, -1.87], [3.239, 3.253, -1.87], [4.858, 7.846, -0.935], [4.858, 5.866, -0.935], [4.858, 2.62, -0.935], [4.858, 0.64, -0.935], [1.619, 7.846, -0.935], [1.619, 5.866, -0.935], [1.619, 2.62, -0.935], [1.619, 0.64, -0.935], [1.619, 0.008, 0.935], [1.619, 8.479, 0.935], [1.619, 5.233, 0.935], [1.619, 3.253, 0.935], [4.858, 0.008, 0.935], [4.858, 8.479, 0.935], [4.858, 5.233, 0.935], [4.858, 3.253, 0.935], [6.478, 7.846, 1.87], [6.478, 5.866, 1.87], [6.478, 2.62, 1.87], [6.478, 0.64, 1.87], [3.239, 7.846, 1.87], [3.239, 5.866, 1.87], [3.239, 2.62, 1.87], [3.239, 0.64, 1.87], [3.239, 0.008, 3.74], [3.239, 8.479, 3.74], [3.239, 5.233, 3.74], [3.239, 3.253, 3.74], [6.478, 0.008, 3.74], [6.478, 8.479, 3.74], [6.478, 5.233, 3.74], [6.478, 3.253, 3.74], [1.614, 7.847, 4.669], [1.62, 5.867, 4.668], [1.616, 2.622, 4.659], [1.617, 0.642, 4.663], [4.863, 7.851, 4.677], [4.857, 5.869, 4.666], [4.861, 2.62, 4.662], [4.863, 0.638, 4.67], [1.611, 10.44, 6.508], [4.859, 5.221, 6.516], [4.896, 10.45, 6.521], [1.61, 5.232, 6.523], [1.591, 3.252, 6.533], [4.877, 3.24, 6.541], [1.592, 8.464, 6.555], [4.878, 8.471, 6.565], [3.246, 0.643, 7.393], [3.226, 2.622, 7.413], [6.468, 5.88, 7.455], [3.241, 5.846, 7.458], [3.232, 7.82, 7.427], [0.003, 2.589, 7.489], [0.026, 0.604, 7.511], [6.478, 7.864, 7.561], [3.286, 10.395, 9.191], [0.006, 5.213, 9.27], [3.21, 3.279, 9.261], [3.219, 5.253, 9.321], [3.186, 8.442, 9.286], [6.459, 3.231, 9.376], [0.051, 10.424, 9.38], [6.474, 8.449, 9.494], [4.861, 0.639, 10.128], [1.593, 5.843, 10.216], [4.8, 2.619, 10.252], [1.719, 0.693, 10.226], [4.868, 5.902, 10.276], [1.642, 2.842, 10.396], [4.781, 7.968, 10.409], [1.651, 7.822, 10.478], [5.143, 5.127, 11.973], [2.224, 0.403, 11.985], [1.051, 5.008, 12.176], [4.632, 0.615, 12.285], [3.503, 3.339, 12.4], [3.309, 8.608, 12.416], [1.0, 2.421, 12.975], [3.351, 5.935, 13.399], [5.345, 8.45, 13.64], [1.01, 7.528, 13.115], [0.541, 10.275, 13.59], [5.247, 2.344, 13.851], [0.343, 5.449, 14.771], [4.674, 10.646, 15.05], [4.583, 7.095, 15.555], [2.016, 3.654, 14.889], [2.113, 7.139, 15.351], [2.257, 10.546, 15.233], [4.415, 4.043, 15.401], [0.433, 7.101, 17.167], [0.456, 10.752, 16.882], [0.5, 3.734, 17.002], [2.764, 8.938, 17.078], [2.756, 2.026, 16.733], [2.749, 5.461, 17.32], [5.241, 8.981, 17.136], [5.186, 2.027, 17.045], [5.168, 5.37, 17.511], [4.288, 7.348, 19.056], [4.269, 10.763, 18.809], [4.199, 3.491, 18.995], [1.892, 7.165, 19.149], [1.893, 10.702, 18.947], [1.81, 3.765, 19.134], [0.099, 8.989, 19.346], [0.098, 1.939, 19.323], [-0.096, 5.426, 19.714], [3.648, 9.024, 21.344], [3.556, 1.84, 21.25], [3.208, 5.404, 20.921], [5.193, 7.091, 21.421], [5.406, 10.674, 21.084], [5.089, 3.782, 21.394], [1.175, 7.378, 21.483], [1.319, 10.57, 21.376], [1.103, 3.496, 21.506]]}, "structure_relaxed_in_r2scan": {"lattice_angstrom": [[6.478, 0.0, 0.0], [0.0, 10.451, 0.0], [2.747, -1.68, 38.497]], "species": ["Pt", "Pt", "Pt", "Ge", "Pt", "Pt", "Ge", "Ge", "Pt", "Pt", "Pt", "Ge", "Ge", "Pt", "Pt", "Pt", "Pt", "Ge", "Ge", "Ge", "Zn", "Zn", "Zn", "Zn", "O", "O", "O", "O", "O", "O", "Zn", "O", "O", "Zn", "Zn", "Zn", "Zn", "O", "Zn", "O", "Zn", "Zn", "O", "O", "O", "O", "O", "O", "Zn", "Zn", "Zn", "Zn", "Zn", "O", "Zn", "O", "Zn", "O", "Zn", "O", "Zn", "O", "Zn", "O", "Zn", "O", "Zn", "O", "Zn", "O", "Zn", "O", "Zn", "O", "Zn", "O", "Zn", "O", "Zn", "O", "Zn", "O", "Zn", "O", "Zn", "O", "Zn", "O", "Zn", "O", "Zn", "O", "Zn", "O", "Zn", "O", "Zn", "O", "Zn", "O", "Zn", "O", "Zn", "O", "Zn", "O", "Zn", "O", "Zn", "O", "Zn", "O", "Zn", "O", "Zn", "O", "Zn", "Zn", "Zn", "Zn", "O", "O", "O", "O", "O", "Zn", "O", "O", "Zn", "Zn", "O", "Zn", "Zn", "Zn", "O", "Zn", "O", "O", "Zn", "O", "O", "O", "Zn", "O", "O", "Zn", "Zn", "Zn", "Ge", "Ge", "Pt", "Pt", "Pt", "Pt", "Pt", "Pt", "Ge", "Pt", "Pt", "Ge", "Pt", "Pt", "Pt", "Ge", "Ge", "Ge", "Pt", "Pt", "Pt", "Pt", "Pt", "Pt", "Pt", "Ge", "Ge", "Ge", "Pt", "Pt", "Pt", "Ge", "Ge", "Ge", "Pt", "Pt", "Pt", "Pt", "Pt", "Pt", "Ge", "Ge", "Ge", "Pt", "Pt", "Pt"], "cartesian_positions_angstrom": [[3.278, 0.121, -15.497], [3.042, 3.609, -15.472], [3.265, 6.87, -15.128], [5.551, 3.577, -15.28], [0.811, 5.363, -15.166], [1.062, 8.674, -15.218], [5.734, 0.028, -15.295], [5.632, 7.118, -15.208], [0.861, 1.867, -14.921], [3.291, 8.884, -13.348], [4.408, 4.945, -13.33], [2.654, 0.988, -13.27], [2.011, 4.522, -13.185], [0.7, 9.902, -12.777], [4.948, 0.774, -12.691], [0.164, 6.153, -12.42], [1.019, 2.462, -12.259], [5.26, 8.274, -12.144], [5.089, 3.055, -12.086], [1.724, 7.866, -11.91], [4.915, 5.433, -10.525], [1.488, 10.557, -10.417], [1.517, 5.304, -10.368], [4.821, 0.132, -10.277], [4.803, 3.355, -10.255], [1.499, 3.31, -10.257], [4.952, 8.54, -10.247], [1.696, 8.472, -10.122], [3.25, 5.862, -9.485], [3.129, 0.662, -9.416], [3.131, 2.652, -9.414], [6.429, 0.681, -9.281], [6.421, 5.872, -9.247], [3.358, 7.823, -9.291], [6.42, 2.658, -9.27], [0.039, 7.821, -9.23], [3.248, 5.239, -7.574], [3.215, 3.257, -7.528], [3.202, 10.482, -7.526], [3.27, 8.494, -7.466], [6.462, 10.479, -7.433], [6.46, 5.227, -7.416], [6.447, 3.255, -7.417], [0.014, 8.501, -7.409], [1.649, 5.863, -6.565], [4.81, 0.643, -6.55], [4.816, 5.869, -6.538], [1.618, 0.65, -6.534], [1.62, 2.631, -6.538], [4.804, 2.622, -6.537], [1.652, 7.842, -6.527], [4.866, 7.845, -6.503], [4.854, 0.018, -4.675], [4.859, 8.49, -4.654], [4.852, 5.231, -4.669], [4.853, 3.252, -4.673], [1.623, 0.01, -4.668], [1.623, 8.48, -4.668], [1.627, 5.24, -4.682], [1.621, 3.259, -4.672], [3.239, 7.846, -3.74], [3.239, 5.866, -3.74], [3.239, 2.62, -3.74], [3.239, 0.64, -3.74], [6.478, 7.846, -3.74], [6.478, 5.866, -3.74], [6.478, 2.62, -3.74], [6.478, 0.64, -3.74], [6.478, 0.008, -1.87], [6.478, 8.479, -1.87], [6.478, 5.233, -1.87], [6.478, 3.253, -1.87], [3.239, 0.008, -1.87], [3.239, 8.479, -1.87], [3.239, 5.233, -1.87], [3.239, 3.253, -1.87], [4.858, 7.846, -0.935], [4.858, 5.866, -0.935], [4.858, 2.62, -0.935], [4.858, 0.64, -0.935], [1.619, 7.846, -0.935], [1.619, 5.866, -0.935], [1.619, 2.62, -0.935], [1.619, 0.64, -0.935], [1.619, 0.008, 0.935], [1.619, 8.479, 0.935], [1.619, 5.233, 0.935], [1.619, 3.253, 0.935], [4.858, 0.008, 0.935], [4.858, 8.479, 0.935], [4.858, 5.233, 0.935], [4.858, 3.253, 0.935], [6.478, 7.846, 1.87], [6.478, 5.866, 1.87], [6.478, 2.62, 1.87], [6.478, 0.64, 1.87], [3.239, 7.846, 1.87], [3.239, 5.866, 1.87], [3.239, 2.62, 1.87], [3.239, 0.64, 1.87], [3.239, 0.008, 3.74], [3.239, 8.479, 3.74], [3.239, 5.233, 3.74], [3.239, 3.253, 3.74], [6.478, 0.008, 3.74], [6.478, 8.479, 3.74], [6.478, 5.233, 3.74], [6.478, 3.253, 3.74], [1.612, 7.85, 4.681], [1.619, 5.871, 4.662], [1.616, 2.624, 4.669], [1.617, 0.644, 4.66], [4.863, 7.858, 4.692], [4.856, 5.877, 4.654], [4.862, 2.62, 4.674], [4.862, 0.64, 4.668], [1.597, 10.452, 6.52], [4.835, 5.232, 6.511], [4.877, 10.471, 6.541], [1.589, 5.251, 6.532], [1.578, 3.271, 6.525], [4.871, 3.253, 6.54], [1.553, 8.477, 6.554], [4.844, 8.491, 6.566], [3.226, 0.666, 7.397], [3.212, 2.644, 7.427], [6.438, 5.91, 7.434], [3.225, 5.879, 7.439], [3.197, 7.85, 7.448], [0.001, 2.607, 7.511], [0.013, 0.625, 7.511], [6.437, 7.893, 7.586], [3.247, 10.462, 9.228], [-0.069, 5.238, 9.252], [3.197, 3.322, 9.25], [3.202, 5.286, 9.318], [3.085, 8.505, 9.288], [6.465, 3.262, 9.379], [0.023, 10.474, 9.408], [6.367, 8.497, 9.506], [4.839, 0.686, 10.138], [1.542, 5.909, 10.122], [4.797, 2.652, 10.263], [1.673, 0.77, 10.25], [4.822, 5.986, 10.256], [1.665, 2.924, 10.449], [4.645, 8.039, 10.429], [1.529, 7.857, 10.47], [5.149, 5.301, 11.991], [2.172, 0.483, 12.013], [1.062, 5.083, 12.061], [4.523, 0.537, 12.353], [3.767, 3.342, 12.461], [3.049, 8.564, 12.437], [1.275, 2.615, 13.136], [3.275, 5.853, 13.428], [5.197, 8.749, 13.466], [0.766, 7.561, 13.222], [0.517, 10.444, 13.608], [5.502, 2.19, 13.811], [0.679, 5.247, 14.732], [4.671, 10.634, 15.169], [4.91, 7.063, 15.266], [2.325, 3.538, 15.212], [2.322, 7.225, 15.256], [2.216, 10.608, 15.291], [4.725, 3.926, 15.308], [0.639, 7.098, 17.074], [0.574, 10.648, 17.108], [0.671, 3.667, 17.145], [2.962, 8.905, 16.934], [2.946, 1.883, 16.978], [2.925, 5.434, 17.086], [5.399, 8.869, 17.055], [5.358, 1.976, 17.106], [5.337, 5.392, 17.3], [4.324, 7.25, 18.896], [4.34, 10.606, 18.864], [4.328, 3.598, 18.931], [1.943, 7.084, 19.161], [1.969, 10.671, 19.171], [1.955, 3.661, 19.218], [0.153, 8.884, 19.396], [0.096, 1.924, 19.41], [0.006, 5.395, 19.52], [3.261, 8.965, 20.975], [3.287, 1.891, 20.976], [3.246, 5.42, 20.881], [5.136, 7.162, 21.208], [5.095, 10.638, 21.26], [5.109, 3.77, 21.301], [1.073, 7.109, 21.493], [1.039, 10.673, 21.484], [1.062, 3.648, 21.509]]}}], "notes_on_the_results": {"notes": ["at electron barriers under 0.37 eV the Fermi level is inside r²SCAN's own conduction band, whose electrons may hold the barrier up", "the search could add or remove atoms at the chemical potentials given, as if from a reservoir, and the interface energy includes what that gained; had the two crystals been their only source, with pure elements left over, the same cells would give 1.20 J/m², or less if those elements reacted in turn"]}, "run_times": ["structure search with the learned potential PET-MAD (194 atoms): 621 s on 16 vCPUs (AMD EPYC).", "r²SCAN relaxation in our DFT code (194 atoms): 1,088 s on 16 vCPUs (Intel Xeon).", "r²SCAN single point in our DFT code (194 atoms): 903 s on 60 vCPUs (Intel Xeon)."]}